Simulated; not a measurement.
{"formula": "RbC4O3SF9", "space_group": "P2_1/c", "property": "refractive index and optical absorption", "method": {"name": "r²SCAN+rVV10 by independent particles, moved to HSE06's gap, without excitons, local fields, phonons or spin–orbit coupling", "program": "dft", "known_error": "In our tests on 54 crystals with direct gaps over 1.2 eV, it missed the refractive index measured below the gap by 3% on average, while Abbe numbers were about a quarter too high, and absorption near the edge was often only half the measured."}, "notes": ["Local fields would lower the index and the absorption most for light polarised perpendicular to its layers. In our tests on four layered semiconductors, that index less the one within the layers was 0.2 to 0.6 too high, so a large birefringence may be half the real one, and a small one many times too small or of the wrong sign.", "The onsets share the error of HSE06's gap. In our tests on 19 crystals other than halides to which it gave over 6 eV, HSE06 missed the measured gap, mostly an edge of absorption, by 0.65 eV on average, and was usually too narrow.", "Coordinates of k are in the reciprocal axes of the conventional cell.", "The remaining notes are on the crystal's structure and ground state.", "The gap of a halide in r²SCAN+rVV10 is typically 25 to 35% too narrow, by our tests."], "structure": {"cell": {"a": 4.917, "b": 5.778, "c": 32.759, "beta": 94.52}, "sites": [["Rb", "4e", 0.0822, 0.4619, 0.2122], ["C", "4e", 0.302, 0.2111, 0.5398], ["C", "4e", 0.296, 0.0752, 0.0685], ["C", "4e", 0.3901, 0.1287, 0.114], ["C", "4e", 0.4687, 0.5894, 0.6399], ["O", "4e", 0.1848, 0.5388, 0.7042], ["O", "4e", 0.3852, 0.248, 0.7878], ["O", "4e", 0.3871, 0.6746, 0.2965], ["S", "4e", 0.4714, 0.5435, 0.6961], ["F", "4e", 0.0387, 0.5043, 0.5666], ["F", "4e", 0.178, 0.0315, 0.5559], ["F", "4e", 0.1714, 0.2365, 0.0039], ["F", "4e", 0.1823, 0.2388, 0.1306], ["F", "4e", 0.2887, 0.7614, 0.6298], ["F", "4e", 0.282, 0.1601, 0.8688], ["F", "4e", 0.3938, 0.7278, 0.8847], ["F", "4e", 0.4417, 0.6534, 0.9662], ["F", "4e", 0.4591, 0.5877, 0.5541]], "relaxed_in": "r²SCAN+rVV10", "starting_structure": "a measured one from the Crystallography Open Database"}, "values": {"refractive_index_at_long_wavelengths": 1.48, "electronic_permittivity": 2.18, "refractive_index_at_589_nm": 1.49, "refractive_index_at_589_nm_by_polarisation": {"perpendicular to the ab plane": 1.47, "along b": 1.48, "along a": 1.5}, "birefringence_at_long_wavelengths": 0.031, "birefringence_at_589_nm": 0.03, "abbe_number": 89, "onset_of_direct_absorption_at_1_per_μm_eV": 7.9, "onset_above_band_gap_eV": 0.32, "onset_of_direct_absorption_at_10_per_μm_eV": 8.21, "direct_absorption_at_589_nm_per_μm": 0, "efficiency_of_an_ideal_solar_cell_0.5_μm_thick_by_direct_absorption_percent": 0.0}, "ground_state": {"method": "r²SCAN+rVV10", "program": "dft", "energy_above_hull_meV_per_atom": 146, "magnetic_order": "none"}, "notes_on_the_results": {"notes": ["Every transition is moved up by 1.32 eV, which makes the least direct gap 7.61 eV, as in HSE06. The band gap in HSE06 is 7.58 eV, and without phonons nothing is absorbed between the two.", "The transition across r²SCAN+rVV10's least direct gap, at the zone-boundary point k = (0.5, 0, 0), is forbidden or nearly so: its Kane energy 2|p|²/m is under 0.01 eV. The first transition at that point whose mean Kane energy is 1 eV or more lies 0.73 eV higher.", "Some polarisation reaches 1 per μm at 7.71 eV, and at 8.01 eV all of them do, a spread of 0.30 eV. The first polarisation lies along b and the last along c, 90° apart.", "Up to 15 eV, the mean ε₂, smoothed by 0.1 eV, has 5 peaks, of which the lowest in energy and the most prominent are 0.89 at 8.4 eV, 0.88 at 9.3 eV, 1.9 at 11.7 eV and 1.6 at 12.5 eV.", "The remaining notes are on the crystal's structure and ground state.", "Its volume ends 5% smaller than in the measured structure from which it began. The calculation leaves out thermal and zero-point expansion."]}, "run_times": {"this_property": ["HSE06 single point with band energies (72 atoms, 12 k-points, bands at 7 k-points): 1.8 min on 32 vCPUs (Intel Xeon).", "r²SCAN+rVV10 single point with independent-particle optics (72 atoms, 24 k-points, 12-point k-mesh for the optics, 441 bands, k·p interpolation between the k-points): 46 s on 16 vCPUs (AMD EPYC).", "r²SCAN+rVV10 single point with independent-particle optics (72 atoms, 24 k-points, 1 k-point for the optics, 141 empty bands): 78 s on 16 vCPUs (Intel Xeon).", "Together these used 91 vCPU-minutes."]}}